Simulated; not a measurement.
{"series": "Ions by the loss of Et from SeEtX, in the gas", "what_changes": "the ligand X", "about": "These values are gathered from the members' own records, and the series may have further members that aren't given here. A pair of members is compared in the methods that have both. The methods disagree on it if two put it in opposite orders, each by more than any stated margin, and it's otherwise too close to tell if one is within that margin. Signs are counted likewise. A percentage is null where the mean size is within the margin. Agreement between methods doesn't show that they're right.", "quantities": [{"quantity": "the threshold at 0 K of dissociative attachment, with the electron on what is lost, in eV", "methods_and_checks": ["A threshold is the least energy that an electron has to bring for the parts at rest, with no barrier or resonance calculated, and a negative one means that the step gives out energy. Single points in PySCF, in a triple-zeta basis with diffuse functions (quadruple zeta for CCSD(T)), on ωB97X-D3(BJ) structures, with a shared spin–orbit shift and, unless the value is vertical, zero-point energy. A member may never have been made. Each ion has the lowest form that any start reached. Other isomers weren't searched for, and may lie lower. Thresholds of attachment aren't checked against measurements."], "members": [{"member": "e⁻ + SeHEt → SeH + C2H5⁻ (X = H)", "ωB97M-V": 2.82, "PBE0-D3(BJ)": 2.97, "r²SCAN-D4": 2.87, "B2GP-PLYP-D3(BJ)": 2.89, "CCSD(T)": 2.84}, {"member": "e⁻ + SeEt2 → SeEt + C2H5⁻ (X = Et)", "ωB97M-V": 2.79, "PBE0-D3(BJ)": 2.92, "r²SCAN-D4": 2.82, "B2GP-PLYP-D3(BJ)": 2.86, "CCSD(T)": 2.84}, {"member": "e⁻ + SeEtF → SeF + C2H5⁻ (X = F)", "ωB97M-V": 2.91, "PBE0-D3(BJ)": 3.04, "r²SCAN-D4": 2.96, "B2GP-PLYP-D3(BJ)": 2.96, "CCSD(T)": 2.92}, {"member": "e⁻ + SeEtCl → SeCl + C2H5⁻ (X = Cl)", "ωB97M-V": 2.81, "PBE0-D3(BJ)": 2.93, "r²SCAN-D4": 2.82, "B2GP-PLYP-D3(BJ)": 2.89, "CCSD(T)": 2.84}], "agreement": {"margin": 0.05, "all methods": {"on_each_member's_sign": {"agree": 4, "disagree": 0}, "on_each_pair's_order": {"agree": 3, "disagree": 0, "too_close_to_tell": 3}}, "PBE0-D3(BJ) against ωB97M-V": {"on_each_member's_sign": {"agree": 4, "disagree": 0}, "on_each_pair's_order": {"agree": 3, "disagree": 0, "too_close_to_tell": 3}, "mean_difference": 0.133, "mean_absolute_difference_as_percent_of_the_mean_size": 4.7, "mean_absolute_difference_in_changes_between_members_as_percent_of_their_mean_size": 24.3}, "r²SCAN-D4 against ωB97M-V": {"on_each_member's_sign": {"agree": 4, "disagree": 0}, "on_each_pair's_order": {"agree": 3, "disagree": 0, "too_close_to_tell": 3}, "mean_difference": 0.035, "mean_absolute_difference_as_percent_of_the_mean_size": 1.2, "mean_absolute_difference_in_changes_between_members_as_percent_of_their_mean_size": 37.8}, "B2GP-PLYP-D3(BJ) against ωB97M-V": {"on_each_member's_sign": {"agree": 4, "disagree": 0}, "on_each_pair's_order": {"agree": 3, "disagree": 0, "too_close_to_tell": 3}, "mean_difference": 0.0675, "mean_absolute_difference_as_percent_of_the_mean_size": 2.4, "mean_absolute_difference_in_changes_between_members_as_percent_of_their_mean_size": 24.3}, "CCSD(T) against ωB97M-V": {"on_each_member's_sign": {"agree": 4, "disagree": 0}, "on_each_pair's_order": {"agree": 3, "disagree": 0, "too_close_to_tell": 3}, "mean_difference": 0.0275, "mean_absolute_difference_as_percent_of_the_mean_size": 1.0, "mean_absolute_difference_in_changes_between_members_as_percent_of_their_mean_size": 35.1}}}, {"quantity": "the threshold at 0 K of dissociative ionisation, in eV", "methods_and_checks": ["A threshold is the least energy that an electron has to bring for the parts at rest, with no barrier or resonance calculated, and a negative one means that the step gives out energy. Single points in PySCF, in a triple-zeta basis with diffuse functions (quadruple zeta for CCSD(T)), on ωB97X-D3(BJ) structures, with a shared spin–orbit shift and, unless the value is vertical, zero-point energy. A member may never have been made. Each ion has the lowest form that any start reached. Other isomers weren't searched for, and may lie lower. The check that follows covers only the members that are marked as within it. On 16 measured thresholds of dissociative ionisation (of halomethanes, three hydrides and three carbonyls), ωB97M-V is off by a mean of 0.25 eV (2.1%), which passes the limit of 3% that was set beforehand, as do its trends."], "members": [{"member": "e⁻ + SeHEt → SeH⁺ + C2H5 + 2 e⁻ (X = H)", "ωB97M-V": 12.35, "PBE0-D3(BJ)": 12.36, "r²SCAN-D4": 12.25, "B2GP-PLYP-D3(BJ)": 12.27, "CCSD(T)": 12.36}, {"member": "e⁻ + SeEtF → SeF⁺ + C2H5 + 2 e⁻ (X = F)", "ωB97M-V": 12.46, "PBE0-D3(BJ)": 12.42, "r²SCAN-D4": 12.25, "B2GP-PLYP-D3(BJ)": 12.37, "CCSD(T)": 12.47}, {"member": "e⁻ + SeEtCl → SeCl⁺ + C2H5 + 2 e⁻ (X = Cl)", "ωB97M-V": 11.9, "PBE0-D3(BJ)": 11.82, "r²SCAN-D4": 11.62, "B2GP-PLYP-D3(BJ)": 11.82, "CCSD(T)": 11.94}], "agreement": {"margin": 0.05, "all methods": {"on_each_member's_sign": {"agree": 3, "disagree": 0}, "on_each_pair's_order": {"agree": 2, "disagree": 0, "too_close_to_tell": 1}}, "PBE0-D3(BJ) against ωB97M-V": {"on_each_member's_sign": {"agree": 3, "disagree": 0}, "on_each_pair's_order": {"agree": 3, "disagree": 0}, "mean_difference": -0.0367, "mean_absolute_difference_as_percent_of_the_mean_size": 0.4, "mean_absolute_difference_in_changes_between_members_as_percent_of_their_mean_size": 16.1}, "r²SCAN-D4 against ωB97M-V": {"on_each_member's_sign": {"agree": 3, "disagree": 0}, "on_each_pair's_order": {"agree": 2, "disagree": 0, "too_close_to_tell": 1}, "mean_difference": -0.197, "mean_absolute_difference_as_percent_of_the_mean_size": 1.6, "mean_absolute_difference_in_changes_between_members_as_percent_of_their_mean_size": 32.1}, "B2GP-PLYP-D3(BJ) against ωB97M-V": {"on_each_member's_sign": {"agree": 3, "disagree": 0}, "on_each_pair's_order": {"agree": 3, "disagree": 0}, "mean_difference": -0.0833, "mean_absolute_difference_as_percent_of_the_mean_size": 0.7, "mean_absolute_difference_in_changes_between_members_as_percent_of_their_mean_size": 1.8}, "CCSD(T) against ωB97M-V": {"on_each_member's_sign": {"agree": 3, "disagree": 0}, "on_each_pair's_order": {"agree": 3, "disagree": 0}, "mean_difference": 0.02, "mean_absolute_difference_as_percent_of_the_mean_size": 0.2, "mean_absolute_difference_in_changes_between_members_as_percent_of_their_mean_size": 5.4}}}, {"quantity": "the threshold at 0 K of dissociative attachment, with the electron on what remains, in eV", "methods_and_checks": ["A threshold is the least energy that an electron has to bring for the parts at rest, with no barrier or resonance calculated, and a negative one means that the step gives out energy. Single points in PySCF, in a triple-zeta basis with diffuse functions (quadruple zeta for CCSD(T)), on ωB97X-D3(BJ) structures, with a shared spin–orbit shift and, unless the value is vertical, zero-point energy. A member may never have been made. Each ion has the lowest form that any start reached. Other isomers weren't searched for, and may lie lower. Thresholds of attachment aren't checked against measurements."], "members": [{"member": "e⁻ + SeHEt → SeH⁻ + C2H5 (X = H)", "ωB97M-V": 0.5, "PBE0-D3(BJ)": 0.5, "r²SCAN-D4": 0.31, "B2GP-PLYP-D3(BJ)": 0.49, "CCSD(T)": 0.49}, {"member": "e⁻ + SeEtF → SeF⁻ + C2H5 (X = F)", "ωB97M-V": 0.46, "PBE0-D3(BJ)": 0.48, "r²SCAN-D4": 0.35, "B2GP-PLYP-D3(BJ)": 0.44, "CCSD(T)": 0.46}, {"member": "e⁻ + SeEtCl → SeCl⁻ + C2H5 (X = Cl)", "ωB97M-V": 0.17, "PBE0-D3(BJ)": 0.2, "r²SCAN-D4": 0.05, "B2GP-PLYP-D3(BJ)": 0.17, "CCSD(T)": 0.17}], "agreement": {"margin": 0.05, "all methods": {"on_each_member's_sign": {"agree": 2, "disagree": 0, "too_close_to_tell": 1}, "on_each_pair's_order": {"agree": 2, "disagree": 0, "too_close_to_tell": 1}}, "PBE0-D3(BJ) against ωB97M-V": {"on_each_member's_sign": {"agree": 3, "disagree": 0}, "on_each_pair's_order": {"agree": 2, "disagree": 0, "too_close_to_tell": 1}, "mean_difference": 0.0167, "mean_absolute_difference_as_percent_of_the_mean_size": 4.4, "mean_absolute_difference_in_changes_between_members_as_percent_of_their_mean_size": 9.1}, "r²SCAN-D4 against ωB97M-V": {"on_each_member's_sign": {"agree": 2, "disagree": 0, "too_close_to_tell": 1}, "on_each_pair's_order": {"agree": 2, "disagree": 0, "too_close_to_tell": 1}, "mean_difference": -0.14, "mean_absolute_difference_as_percent_of_the_mean_size": 37.2, "mean_absolute_difference_in_changes_between_members_as_percent_of_their_mean_size": 24.2}, "B2GP-PLYP-D3(BJ) against ωB97M-V": {"on_each_member's_sign": {"agree": 3, "disagree": 0}, "on_each_pair's_order": {"agree": 2, "disagree": 0, "too_close_to_tell": 1}, "mean_difference": -0.01, "mean_absolute_difference_as_percent_of_the_mean_size": 2.7, "mean_absolute_difference_in_changes_between_members_as_percent_of_their_mean_size": 6.1}, "CCSD(T) against ωB97M-V": {"on_each_member's_sign": {"agree": 3, "disagree": 0}, "on_each_pair's_order": {"agree": 2, "disagree": 0, "too_close_to_tell": 1}, "mean_difference": -0.00333, "mean_absolute_difference_as_percent_of_the_mean_size": 0.9, "mean_absolute_difference_in_changes_between_members_as_percent_of_their_mean_size": 3.0}}}]}